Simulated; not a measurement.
{"formula": "Na3UI2Br6", "space_group": "C2/m", "property": "relaxed structure and formation energy", "method": {"name": "r²SCAN+U (U = 1 eV on uranium)", "program": "dft", "known_error": "On oxides and halides of Ce and uranium in our tests, it missed measured formation enthalpies by 0.04 eV per atom on average."}, "notes": ["A learned potential took the relaxation's first steps, and DFT finished it. No distortion of lower symmetry was looked for, except any that an order of spins or orbitals brings, so the crystal may be unstable against one.", "The values with spin–orbit coupling rest on a further run, with no atom moved and the spins started along c. All the others leave it out.", "The hull is built from a list of measured and predicted phases of these elements, in the same method. Most of those were relaxed by a learned potential and then loosely by DFT, which in a few left the potential's cell as it was.", "The energies of the metals with a U, and of O₂, F₂ and Cl₂, each have a shift that is fitted to measured formation enthalpies.", "A label such as Na1 counts that element's sites, in the structure's order.", "Our list of phases has no other structure of this formula, so none was compared.", "The moments on uranium are the spins alone, without the orbital moment, which opposes the spin and is usually as large or larger. The real moments on uranium, and their order, may be quite different, or they may vanish.", "Uranium has no stable isotope, so this crystal is radioactive.", "The formation energy isn't corrected for spin–orbit coupling.", "In our tests on UO₂, CeO₂ and CeF₃, the gap in r²SCAN+U was about 1 to 3 eV too narrow (against the measured gaps in Chen and Kaltsoyannis, J. Phys. Chem. C 126, 11426, 2022; Lukens et al., Chemical Science, 2023; and Itoh et al., Journal of Luminescence, 2009).", "With spin–orbit coupling a gap in r²SCAN+U is usually too narrow, so it needn't be nearer the real one than the gap without.", "r²SCAN+U can choose the wrong magnetic order, or give one to a crystal that really has none."], "caution": "Some of these results are doubtful; see the notes after them.", "values": {"formation_energy_eV_per_atom": -1.454, "energy_above_hull_meV_per_atom": 79, "band_gap_eV": 0.79, "gap_is_direct": false, "least_direct_gap_eV": 0.82, "density_g_per_cm3": 4.04, "volume_Å3_per_atom": 35.62, "magnetic_order": "ferromagnetic", "kind_of_order_is_decided_in_this_method": false, "net_moment_μB_per_formula_unit": 1.0, "band_gap_with_spin_orbit_eV": 0.56, "dimensions_of_bonding": 3, "is_polar": false, "nearest_neighbours_Å": {"U–Br": 2.71, "Na–I": 3.02}, "neighbours": {"Na1": "2 I at 3.02 Å and 4 Br at 3.16 Å [NaI₂Br₄ octahedron, angles 80 to 100°]", "Na2": "2 I at 3.05 Å and 4 Br (2 at 3.12 and 2 at 3.14 Å) [NaI₂Br₄ octahedron, angles 75 to 105°]", "U": "6 Br at 2.71 Å [UBr₆ octahedron]", "I": "3 Na (1 at 3.02 and 2 at 3.05 Å)", "Br1": "1 U at 2.71 Å and 2 Na at 3.12 Å", "Br2": "1 U at 2.71 Å and 2 Na at 3.14 and 3.16 Å"}, "lowest_mixture_of_other_formulas": [{"formula": "Na2UBr6", "space_group": "P-31m", "share_of_atoms": 0.75, "formation_energy_eV_per_atom": -1.713, "structure_is_by_analogy": true}, {"formula": "NaI", "space_group": "Fm-3m", "share_of_atoms": 0.167, "formation_energy_eV_per_atom": -1.484, "structure_is_from": "the Materials Project"}, {"formula": "I2", "share_of_atoms": 0.083}], "energy_above_that_mixture_meV_per_atom": 79}, "structure": {"cell": {"a": 15.39, "b": 8.681, "c": 6.399, "beta": 90.92}, "sites": [["Na", "2a", 0, 0, 0], ["Na", "4f", 0.25, 0.25, 0.5], ["U", "2d", 0, 0.5, 0.5], ["I", "4i", 0.177, 0, 0.2119], ["Br", "4i", 0.3573, 0, 0.7417], ["Br", "8j", 0.0746, 0.2785, 0.7406]], "relaxed_in": "r²SCAN+U (U = 1 eV on uranium)", "before_relaxation": {"source": "a calculated one from the Alexandria database", "space_group": "C2/m", "cell": {"a": 15.761, "b": 8.877, "c": 6.598, "beta": 94.08}, "sites": [["Na", "2a", 0, 0, 0], ["Na", "4f", 0.25, 0.25, 0.5], ["U", "2d", 0, 0.5, 0.5], ["I", "4i", 0.1739, 0, 0.2252], ["Br", "4i", 0.3646, 0, 0.7313], ["Br", "8j", 0.0759, 0.2835, 0.7367]]}}, "notes_on_the_results": {"notes": ["Another state ties with parallel spins, which are shown by convention.", "The lowest orders that were compared lie within 1 meV per magnetic atom of each other, so in this method the crystal would order only below about 10 K, if at all, unless other pairs of spins couple more strongly.", "Through its 2 I and 4 Br, Na1 shares corners with 8 Na (Na–I/Br–Na 121 to 126°) and 4 U. Through its 2 I and 4 Br, Na2 shares edges with 2 Na and 2 U, and corners with 4 Na (Na–I/Br–Na 121 to 126°). Through its 6 Br, U shares edges with 4 Na, and corners with 4 Na.", "The formation energy is relative to bcc Na, uranium's fitted energy, solid I₂ and solid Br₂.", "The Na₂UBr₆ in the mixture lies 10 meV per atom below a measured form, which is in space group P-3m1 (COD 1529663).", "The magnetic order is undecided, since the lowest states are too close to rank with confidence.", "Occupations of the f shells' natural orbitals, out of 1 for each spin, with U = 1 eV on uranium: U, majority 1.00, 0.32, 0.30, 0.27, 0.07 × 3 and minority 0.16, 0.15, 0.14, 0.07 × 2, 0.06, 0.00. These 5f orbitals are found without spin–orbit coupling, which would mix them, so the real states are combinations of them.", "The electrons with a U may settle in several states, and this is the lowest that a search found in this cell.", "The band gap runs from the top of the valence bands at Γ in the minority spin to the bottom of the conduction bands at the zone-boundary point k = (1, 0, 0) in the other. The least direct gap within one spin lies at the zone-boundary point k = (0, 0, 0.5). Here k is in the reciprocal axes of the conventional cell.", "Spin–orbit coupling changes the gap by at most a third, and on average narrows the direct gaps by under a third of the least one, so the bands are taken not to be inverted by it."]}, "run_times": {"relaxation_and_ground_state": ["The learned potential PET-OMat, first guess at the structure, which DFT may not use (12 atoms): 7 s on 4 vCPUs (AMD EPYC).", "r²SCAN+U single point, 9 runs (12 atoms): from 17 s (18 k-points, spin-polarised, light settings) to 73 s (24 k-points, spin-polarised) on 4 vCPUs (Intel Xeon), summing to 6.9 min.", "r²SCAN+U single point, 6 runs (spin-polarised): from 20 s (24 atoms, 16 k-points, light settings) to 79 s (12 atoms, 128 k-points) on 16 vCPUs (Intel Xeon), summing to 4.3 min.", "r²SCAN+U search for the lowest filling of the orbitals, 2 runs (12 atoms, 9 k-points, spin-polarised, light settings): 28 s to 1.8 min each on 4 vCPUs (Intel Xeon).", "r²SCAN+U relaxation, 4 runs (spin-polarised): from 88 s (12 atoms, 96 k-points, 2 steps) to 5.3 min (12 atoms, 48 k-points, 12 steps) on 16 vCPUs (Intel Xeon), summing to 11 min.", "r²SCAN+U single point with band energies, 3 runs (12 atoms, spin-polarised): from 28 s (30 k-points, bands at 15 k-points) to 74 s (96 k-points, bands at 111 k-points) on 16 vCPUs (Intel Xeon), summing to 2.7 min.", "r²SCAN+U+SOC single point with band energies, 2 runs (12 atoms, 30 k-points): 2.5 min (bands at 15 k-points) and 16 min (with a search for the band edges over many further k-points) on 16 vCPUs (Intel Xeon).", "Together these used 10 vCPU-hours."]}}